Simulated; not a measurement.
{"formula": "Y2TiPt4Al3", "space_group": "P-4m2", "property": "magnetic ground state among collinear orders", "method": {"name": "r²SCAN", "program": "dft", "known_error": "On metals with no moment on V to Ni or in an f shell in our tests, it told rightly whether a magnet has a net moment or is an antiferromagnet in 4 of 7, gave moments to 7 of 18 that have no magnetic order, and made weak magnets' moments several times too large. Its competing phases and elements may have used any of our builds. Put on one zero, their energies agreed within 0.13 meV per atom in nine of ten, but about one magnetic run in fifty ended in another state."}, "notes": ["The moments are spins alone, and a site's is that within a sphere whose radius is about 0.4 of its atom's shortest bond.", "The values with spin–orbit coupling rest on a further run, with no atom moved and the spins started along c. All the others leave it out.", "r²SCAN can give a metal moments that are too large, or that the real one lacks, and can choose the wrong order."], "caution": "Some of these results are doubtful; see the notes after them.", "values": {"magnetic_order": "antiferromagnetic", "kind_of_order_is_decided_in_this_method": true, "net_moment_μB_per_formula_unit": 0.0, "site_moments_μB": {"Y": [0.09, -0.09], "Ti": [0.57, -0.57]}, "with_spin_orbit": {"sizes_of_spin_moments_μB": {"Ti": 0.43}}, "without_it_on_the_same_k_points": {"sizes_of_spin_moments_μB": {"Ti": 0.56}}, "list_of_orders": [{"order": "the ground state's order (spins opposed in none of the Ti–Ti pairs at 4.16 Å and all at 10.67 Å)", "energy_meV_per_magnetic_atom": -5.3}, {"order": "parallel spins", "energy_meV_per_magnetic_atom": 0}, {"order": "spins opposed in 1/4 of the Ti–Ti pairs at 4.16 Å and all at 10.67 Å", "energy_meV_per_magnetic_atom": 14.7}, {"order": "no moments", "energy_meV_per_magnetic_atom": 24}]}, "structure": {"cell": {"a": 4.162, "c": 10.674}, "sites": [["Y", "2g", 0, 0.5, 0.2541], ["Ti", "1a", 0, 0, 0], ["Pt", "1c", 0.5, 0.5, 0.5], ["Pt", "1d", 0, 0, 0.5], ["Pt", "2g", 0, 0.5, 0.8594], ["Al", "1b", 0.5, 0.5, 0], ["Al", "2g", 0, 0.5, 0.6296]], "relaxed_in": "r²SCAN", "starting_structure": "a calculated one from the Alexandria database"}, "ground_state": {"method": "r²SCAN", "program": "dft", "energy_above_hull_meV_per_atom": 40}, "notes_on_the_results": {"notes": ["By their coarse meshes of k-points, the list's energies can be several meV off.", "Spins are parallel out to 9.31 Å, and opposed in all of the Ti–Ti pairs at 10.67 Å and in all at 11.46 Å. The spins form alternating (001) layers, 10.7 Å apart.", "This is the lowest state found from eight collinear starts. The list's distances and energies, per Ti, are from rougher runs with fewer k-points, on the structure relaxed from parallel spins. With the full k-points, and relaxed only where that promised a gain, this state lies 6.2 meV per Ti below parallel spins. Relaxing this order promised next to no gain, so its structure is the one to which the parallel start relaxed. The list leaves out further states, from +31 up."]}}